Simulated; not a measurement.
{"formula": "Y2O2Te", "space_group": "I4/mmm", "property": "point defect", "of": {"defect": "F on O's site"}, "method": {"name": "r²SCAN supercell at one k-point, searched from several starting structures in PBEsol, relaxed in VASP, given its energies by single points in our DFT code, corrected for its size, and set against HSE06's band edges", "program": "VASP 6.6.1 for the supercells' structures, with our DFT code for their energies, our DFT code for the band edges and the permittivity, and pydefect 0.10.1 for the correction", "known_error": "Twenty donors' levels were 0.15 eV from measured ones on average, but the seven deeper than 0.1 eV were 0.4 off and the worst 1.4; formation energies were 0.5 eV off for Schottky and Frenkel pairs, nearly all in halides, and a like calculation of neutral oxygen vacancies was 0.8 eV off. All those tests but the oxygen vacancies' had VASP's energies for the supercells, and not our DFT code's. The cells weren't relaxed again in our DFT code, which would usually change the energies only slightly."}, "notes": ["Charges from +1 to −1 were calculated, in a supercell of 60 atoms whose images lie 11.1 Å apart. There, at one mean-value k-point, away from Γ, VASP relaxed ten defect structures with PBEsol, and then, with r²SCAN, the best at each charge that the defect held. A relaxation stops, often at its first step in the second functional, once it is predicted to gain under 4 meV more in the first or 8 meV in the second, and that gain is counted. One that runs out of steps may have up to 50 meV left. The size correction (after Kumagai and Oba) uses a static permittivity of 14 to 28 by axis.", "Only the nearest neighbours are listed, so longer bonds may be left out.", "The remaining notes are on the crystal's structure and ground state.", "The gap in r²SCAN is typically 20 to 30% too narrow, by our tests."], "caution": "Some of these results are doubtful; see the notes after them.", "values": {"host_band_gap_eV": 1.65, "stable_charges": [1, 0], "further_charges_may_be_stable": true, "transition_levels": [{"charges": "+1/0", "above_valence_band_eV": 1.6, "below_conduction_band_eV": 0.05, "kind": "shallow donor"}], "formation_energy_with_fermi_level_at_valence_band_top_eV": {"+1": -1.58, "0": 0.02}, "formation_energy_with_fermi_level_in_mid_gap_eV": -0.76, "growth_for_these_energies": {"favours_the_defect": "most", "chemical_potentials_from_elements_at_0_K_eV": {"F": -6.02, "O": -6.56}, "in_equilibrium_with": ["solid YTe (structure by analogy)", "solid YOF from the Materials Project"]}}, "structure": {"cell": {"a": 3.924, "c": 12.464}, "sites": [["Y", "4e", 0, 0, 0.3367], ["O", "4d", 0, 0.5, 0.25], ["Te", "2a", 0, 0, 0]], "relaxed_in": "r²SCAN", "starting_structure": "a calculated one from the Materials Project"}, "ground_state": {"method": "r²SCAN", "program": "our DFT code", "energy_above_hull_meV_per_atom": 0, "magnetic_order": "none"}, "notes_on_the_results": {"notes": ["Aligned by the mean electrostatic potential, HSE06's valence-band top lies 0.23 eV below r²SCAN's, and its conduction-band bottom 0.01 eV below r²SCAN's, whose gap is 1.43 eV with the supercell's settings. These values leave out spin–orbit coupling, which narrows the ground state's gap by 0.02 eV. Unless it is said below, a deep level stays put while those edges move, so its depth changes by that edge's shift.", "The formation energies and levels are from single points in our DFT code with r²SCAN, at the same k-point, on the structures that VASP relaxed: the perfect cell's and the defect's at a charge of +1. The elements' energies are our DFT code's too, as the chemical potentials are. The structures, the spins, the orbitals that decide which states count and the band masses are VASP's. So are r²SCAN's own gap and band edges above.", "The level (+1/0) is shallow: no deeper state of its electron was found by a search that began in PBEsol, and a hydrogen-like model with a calculated band mass of 1.7 free-electron masses binds it by roughly 0.047 eV.", "At a charge of +1, it has 4 Y at 2.37 Å and 4 O at 2.72 Å, where O had 4 Y at 2.24 Å and 4 O at 2.77 Å.", "At a charge of −1 the extra electrons spread widely from each of the search's usual starting structures that settled in PBEsol, whose conduction band lies too low. So four distorted starting structures were relaxed again at a k-point where that band lies 0.23 eV higher. None gave a settled structure with those electrons localised in the gap. A DX centre isn't ruled out.", "F₂ and O₂ are taken as no richer than at 1000 K and 1 bar, and all else is at 0 K. With the Fermi level less than 1.58 eV above the valence-band top its energy is below zero, so it would form until it had pushed the Fermi level back."]}, "run_times": {"this_property": ["Our DFT code, r²SCAN single point (5 atoms, 100 k-points): 4 s on 4 vCPUs (AMD EPYC).", "Our DFT code, HSE06 single point with band energies (5 atoms, 147 k-points, bands at 4 k-points): 6.1 min on 16 vCPUs (AMD EPYC).", "Our DFT code, r²SCAN single point with band energies (5 atoms, 243 k-points, bands at 4 k-points): 5 s on 4 vCPUs (AMD EPYC).", "Our DFT code, r²SCAN DFPT Γ-point phonons, permittivity and Born charges with their ground state (5 atoms, 147 k-points, further k-points of its own for the field's response): 34 s on 4 vCPUs (AMD EPYC).", "pydefect, finite-size charge corrections, 9 runs: 2 to 3 s each on 4 vCPUs (AMD EPYC), summing to 20 s.", "Our DFT code, r²SCAN single point, 2 runs (60 atoms, 1 k-point): 57 s and 81 s (charged cell) on 4 vCPUs (Intel Xeon).", "Its runs, timed or not, include those on the perfect crystal, and any on an element, but not those behind its hull of competing phases."]}}